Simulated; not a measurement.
{"formula": "W6Fe6C", "space_group": "Fd-3m", "property": "optical response and colour of a metal", "method": {"name": "r²SCAN", "program": "dft", "known_error": "In our tests on 21 metals, its reflectance near 633 nm missed the measured one by 4 percentage points in the median, but by 19 to 28 in copper, TiN and AuAl₂, and in an earlier test by 38 in VN."}, "notes": ["The spectrum is that of independent particles, without local fields or spin–orbit coupling. The free electrons' damping isn't calculated, but taken as 0.1 eV. The transitions between bands are smeared by 0.1 eV, and their lifetimes, which would smooth peaks and dips, are left out.", "A reflectance is a flat surface's at normal incidence, and the colour is that of its mirror reflection in daylight. They and ε are means over polarisations. The film is free-standing and has that mean ε, and the sunlight is AM1.5G. The sphere is far smaller than the wavelength, and a value for a range is a mean over photon energy.", "These are the figures of the magnetic order that is given, and can change much with that order. The plasma energy and colour can be far off if the moments are false.", "The lowest plasmon is taken as the first energy at which ε₁ rises through zero with an ε₂ under 2, or under 5 if that zero is sharp. The strongest peak of energy loss can lie far higher. Over 8 eV ε₁ often grazes zero, so the plasmon can be many eV wide, and another zero could have counted. Its energy hasn't been tested against measurement.", "The remaining notes are on the crystal's structure and ground state.", "r²SCAN puts the magnetic metals Cr, Fe and Co too low in energy beside many of their compounds, so one that has been made can seem unstable, most of all where that element is among its competing phases.", "r²SCAN can give a metal moments that are too large, or that the real one lacks, and can choose the wrong order."], "values": {"unscreened_plasma_energy_of_free_electrons_eV": 2.28, "lowest_plasmon_eV": 22.7, "interband_onset_eV": null, "reflectance_percent": {"450 nm": 54, "550 nm": 58, "633 nm": 61, "650 nm": 62}, "permittivity_at_633_nm": {"ε1": -2.5, "ε2": 29}, "interband_ε2": {"0.5 eV": 111, "0.75 eV": 75, "1 eV": 60, "1.25 eV": 45, "1.5 eV": 41, "2 eV": 28, "3 eV": 19, "5 eV": 13}, "plasmonic_quality_−ε1/ε2_at_633_nm": 0.09, "colour_CIELAB": {"L*": 81, "a*": 0, "b*": 4, "C*": 4}, "sunlight_absorbed_by_an_opaque_piece_percent": 37, "daylight_through_a_10_nm_film_percent": 17, "absorption_of_a_small_sphere_in_water_um2_per_um3": {"400 to 700 nm": 11, "700 to 1350 nm": 3.4}, "mean_interband_ε2_from_800_to_2500_nm": 62}, "structure": {"origin_choice": 2, "cell": {"a": 11.018}, "sites": [["W", "48f", 0.4301, 0.125, 0.125], ["Fe", "16c", 0, 0, 0], ["Fe", "32e", 0.2065, 0.2065, 0.2065], ["C", "8b", 0.375, 0.375, 0.375]], "relaxed_in": "r²SCAN", "starting_structure": "a measured one from the Crystallography Open Database"}, "ground_state": {"method": "r²SCAN", "program": "dft", "energy_above_hull_meV_per_atom": 76, "magnetic_order": "ferromagnetic"}, "notes_on_the_results": {"notes": ["The DFT code found the electrons' ground state again for the spectrum, with its own PAW datasets, at the structure that an earlier build had relaxed. Since the spectrum nears the absorption edge of a shell in those datasets' cores, the DFT code then generated new datasets on the fly, with more valence electrons, and repeated the SCF. The spectrum is from those. The spectrum's ε₁ includes, at each photon energy, the part from the empty bands above those that are summed, and from the atoms' cores where their datasets allow that.", "The mean ε₁ first rises through zero at 1.19 eV, but with an ε₂ of 47 that is too damped to count as a plasmon. The lowest zero that is sharp, or has little loss, is the plasmon at 22.70 eV.", "The mean ε₂ of the transitions between bands is already over 1 at 0.3 eV, the lowest energy that is looked at, so no onset is given. A clear window, in which it stays under 1 just above the plasmon, is looked for only where the plasmon lies under 5 eV.", "The absorption of a small sphere of it in water has no strong, clear peak between 0.5 and 5 eV, but rises to 40 μm² per μm³ by 5 eV. The sphere's plasmon needs ε₁ near −3.5 and a small ε₂."]}, "run_times": {"this_property": ["r²SCAN single point with independent-particle optics (26 atoms, 7×7×7 k-mesh, 225 empty bands, k·p interpolation between the k-points, spin-polarised): 18 min on 16 vCPUs (Intel Xeon)."]}}